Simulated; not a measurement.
{"formula": "Mo5Si3", "space_group": "I4/mcm", "property": "lattice thermal conductivity", "of": {"temperature_K": 300}, "method": {"name": "the phonons' Boltzmann equation with three-phonon, four-phonon and isotope scattering but none by electrons, and wave-like tunnelling between branches, on forces from r²SCAN", "program": "The DFT code, phono3py 4.13 and FourPhonon 1.3, with our own scripts for the force constants", "known_error": "In our test on six metals, against the lattice's part in published calculations that have the electrons' scattering, three came within 15% and three were about 2 to 4 times too high, and four carbides and nitrides that we checked for their high values were 4 to 9 times too high."}, "notes": ["The conductivity is a mean over directions, for the perfect lattice as it is at 0 K, whether or not that survives to this temperature.", "The force constants were fitted to the forces in 68 randomly displaced supercells, without the long-range forces of Born charges, which need a gap.", "In r²SCAN the crystal has no gap, or one of under 0.1 eV. Heat that electrons carry, which is most of a good metal's, is left out, and so is their scattering of phonons. In our test, InAs, InSb and black phosphorus, whose calculated gaps are under 0.1 eV, came within 13% of their measured conductivities. Cu, TiC and θ-TaN came within 15% of the lattice's part in published calculations that have that scattering, but W was 4 times as high. Al was about 2 to 3.5 times as high as published even without it.", "The strongest bonds set the cubic forces' share, which says little of a loosely held atom.", "The carriers' medians are weighted by the heat that each mode carries, and that of the free path needn't be the product of the other two. These medians follow whichever modes still carry the heat, so more scattering can raise them.", "Branches are counted from the lowest at each wavevector.", "The phonons' mesh has 450 wavevectors, and a listed mode's share of the heat is that of all its equivalent wavevectors together. The modes nearest Γ also stand for the longer waves that the mesh misses, so their shares, and those of the lowest frequencies, depend on the mesh.", "Tunnelling between branches is in the conductivity, and is left out of the shares of the heat and of the medians. Tunnelling isn't calculated again for any figure in grains, with one isotope or without four-phonon scattering.", "The grains' walls are taken to scatter every phonon.", "The heat capacity and the diffusivity too are the vibrations' alone.", "The supercells' electrons are smeared by 0.2 eV, which weakens any anomaly that comes from the Fermi surface.", "Wavevectors q are in the reciprocal axes of the conventional cell."], "caution": "Some of these results are doubtful; see the notes after them.", "values": {"conductivity_W_per_m_K": 15, "conductivity_by_axis_W_per_m_K": {"a": 14, "b": 14, "c": 17}, "isotopically_pure_conductivity_W_per_m_K": 16, "conductivity_in_100_nm_grains_W_per_m_K": 8.5, "lattice_thermal_diffusivity_mm2_per_s": 5.8, "isochoric_heat_capacity_MJ_per_m3_K": 2.57, "heat_carriers": {"median_free_path_nm": 72, "median_speed_km_per_s": 3.6, "median_lifetime_ps": 18, "percent_of_heat_capacity_that_carries_half_the_heat": 1.0}, "frequency_below_which_heat_is_carried_cm-1": {"50%": 85, "90%": 192}, "percent_of_heat_by_frequency_cm-1": {"0 to 50": 14, "50 to 100": 45, "100 to 150": 25, "150 to 200": 7, "200 to 250": 3, "250 to 300": 1, "300 to 350": 2, "over 350": 3}, "percent_of_heat_by_branch": {"1": 21, "2": 20, "3": 31, "4": 4, "5": 3, "6": 1, "7 to 48": 20}, "modes_that_carry_the_most_heat": [{"branch": 3, "at": "q = (1/5, 0, 1/9)", "equivalent_wavevectors": 8, "frequency_cm-1": 71, "speed_km_per_s": 6.6, "lifetime_ps": 39, "percent_of_heat": 6.0}, {"branch": 3, "at": "q = (1/5, 0, 0)", "equivalent_wavevectors": 4, "frequency_cm-1": 51, "speed_km_per_s": 7.1, "lifetime_ps": 50, "percent_of_heat": 5.1}, {"branch": 3, "at": "q = (1/5, 1/5, 1/9)", "equivalent_wavevectors": 8, "frequency_cm-1": 86, "speed_km_per_s": 6.4, "lifetime_ps": 26, "percent_of_heat": 3.4}, {"branch": 3, "at": "q = (0, 0, 1/9)", "equivalent_wavevectors": 2, "frequency_cm-1": 54, "speed_km_per_s": 6.8, "lifetime_ps": 54, "percent_of_heat": 2.8}, {"branch": 3, "at": "q = (1/5, 1/5, 0)", "equivalent_wavevectors": 4, "frequency_cm-1": 71, "speed_km_per_s": 6.9, "lifetime_ps": 34, "percent_of_heat": 2.7}, {"branch": 2, "at": "q = (1/5, 0, 0)", "equivalent_wavevectors": 4, "frequency_cm-1": 28, "speed_km_per_s": 4.0, "lifetime_ps": 66, "percent_of_heat": 2.1}, {"branch": 1, "at": "q = (1/5, 0, 0)", "equivalent_wavevectors": 4, "frequency_cm-1": 25, "speed_km_per_s": 3.7, "lifetime_ps": 72, "percent_of_heat": 1.9}, {"branch": 2, "at": "q = (1/5, 0, 1/9)", "equivalent_wavevectors": 8, "frequency_cm-1": 41, "speed_km_per_s": 3.9, "lifetime_ps": 34, "percent_of_heat": 1.9}], "heat_capacity_weighted_anharmonic_linewidth_percent_of_frequency": 0.59, "cubic_forces_at_classical_thermal_displacements_percent_of_harmonic": 12, "four_phonon_percent_of_heat_carrying_phonons_scattering": 2, "tunnelling_percent_of_conductivity": 3}, "measured": ["Measured: thermal conductivity 21.8 W/(m K) (293 K).", "Measured: thermal conductivity 21.8 W/(m K) (293 K, 14.2% bound Si).", "Measured: thermal conductivity 21.771 W/(m K) (293 K)."], "structure": {"cell": {"a": 9.644, "c": 4.891}, "sites": [["Mo", "4b", 0, 0.5, 0.25], ["Mo", "16k", 0.077, 0.224, 0], ["Si", "4a", 0, 0, 0.25], ["Si", "8h", 0.1672, 0.6672, 0]], "relaxed_in": "r²SCAN", "starting_structure": "a measured one from the Crystallography Open Database"}, "ground_state": {"method": "r²SCAN", "program": "dft", "energy_above_hull_meV_per_atom": 0, "magnetic_order": "none"}, "notes_on_the_results": {"notes": ["Its phonons live so long that scattering by electrons, which is left out, may well dominate. So the conductivity may be several times too high, and fall too fast with temperature.", "The conductivity would be 2% higher without four-phonon scattering, and 1% lower in the relaxation-time approximation.", "Our own correction for the longest sound waves, which phono3py's mesh samples poorly, gives 13% of the conductivity.", "A separate calculation of its harmonic spectrum, by frozen waves, found no imaginary mode at its own wavevectors."]}, "run_times": {"this_property": ["Drawing of randomly displaced supercells: 2 s on 4 vCPUs (AMD EPYC).", "r²SCAN single point, 72 runs: from 24 s (48 atoms, 3×3×3 k-mesh) to 7.2 min (80 atoms, 4×4×4 k-mesh) on 16 vCPUs, summing to 97 min.", "phono3py and FourPhonon, phonon Boltzmann transport with three-phonon scattering and randomly sampled four-phonon processes, after a fit of force constants to given forces (16 atoms, 450 three-phonon q-points): 2.9 min on 16 vCPUs (AMD EPYC).", "Together these used 27 vCPU-hours."]}}